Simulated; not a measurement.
{"formula": "TbNiNpO6", "space_group": "P-31c", "property": "band gap", "method": {"name": "HSE06, without phonons or spin–orbit coupling, but for the values that name the coupling", "program": "our DFT code", "known_error": "In our tests on 44 magnetic insulators of 3d metals, HSE06 missed the measured gap, mostly an edge of absorption, by 0.7 eV on average, and was usually too wide."}, "notes": ["Real 4f levels can lie within the gap, and absorb light below it.", "Excitations within a partly filled d shell can absorb light far below this gap.", "That is with the moments along c, and is only an estimate, since a magnet's band edges may be other states in the two methods.", "The remaining notes are on the crystal's structure and ground state.", "Tb is calculated as trivalent, with its 4f electrons held in the core, so their moment and levels are left out. Its PAW file is pslibrary's, regenerated with an added f projector that was set by agreement with VASP.", "The ground state's values with spin–orbit coupling are our DFT code's without it, plus the changes that VASP finds in r²SCAN+U, since our DFT code can't add it with our PAW files that hold 4f electrons in the core.", "r²SCAN+U can choose the wrong magnetic order, or give one to a crystal that really has none."], "caution": "The crystal's structure or ground state is in some doubt; see the notes after the results.", "structure": {"cell": {"a": 5.248, "c": 9.966}, "sites": [["Tb", "2b", 0, 0, 0], ["Ni", "2c", "1/3", "2/3", 0.25], ["Np", "2d", "2/3", "1/3", 0.25], ["O", "12i", 0.0073, 0.3543, 0.6378]], "relaxed_in": "r²SCAN+U (U = 2.4 eV on Ni)", "starting_structure": "a calculated one from the Alexandria database"}, "values": {"band_gap_eV": 2.52, "gap_type": "indirect, but nearly direct", "valence_top_at": "M", "conduction_bottom_at": "A", "least_direct_gap_eV": 2.54, "least_direct_gap_at": "M", "band_gap_with_spin_orbit_eV": 2.28, "sizes_of_the_largest_moments_within_atomic_spheres_μB": {"Ni": 1.69}}, "ground_state": {"method": "r²SCAN+U", "program": "our DFT code", "energy_above_hull_meV_per_atom": 33, "band_gap_eV": 0.9, "band_gap_with_spin_orbit_eV": 0.66, "magnetic_order_without_4f_moments": "antiferromagnetic", "kind_of_order_is_decided_in_this_method": false}, "notes_on_the_results": {"notes": ["The gap with spin–orbit coupling is HSE06's, less the 0.24 eV that the coupling takes from the gap in VASP's r²SCAN+U on this structure.", "The remaining notes are on the crystal's structure and ground state.", "Tb's filled 4f level can really lie above the anions' bands, and narrow the gap greatly. Tb₂O₃'s measured optical gap is 3.8 eV (quoted by Gillen et al., arXiv:1208.0503), while in our test HSE06 gave 5.1 with Tb's 4f shell frozen.", "The magnetic order is undecided, since the lowest states are too close to rank with confidence.", "The gap depends on the order: in r²SCAN+U and on the same k-points, another state, with a net moment of 2.0 μB per formula unit, has a gap that is 0.07 eV narrower.", "The ground state's band edges weren't searched for again with spin–orbit coupling, so its gap with that may be too wide."]}, "run_times": {"this_property": ["Our DFT code, HSE06 single point with band energies (18 atoms, 48 k-points, bands at 2 k-points, spin-polarised): 3.5 min on 16 vCPUs (Intel Xeon)."]}}